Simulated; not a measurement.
{"formula": "PrRhSi2", "space_group": "Cmcm", "property": "surface energy and work function", "of": {"face": "(1 1 0)", "termination": "Pr, with Si at 0.60 Å beneath it as cut"}, "method": {"name": "r²SCAN on a slab", "program": "our DFT code", "known_error": "In our r²SCAN tests, work functions were 0.2 eV too low on average and up to 0.7 (37 faces of 16 crystals), and five elements' mean surface energies within 21% of measurement; compounds' are untested."}, "notes": ["The surface stress is rough: in our test on one face of a metal, it went from 0.8 to 1.9 N/m with the mesh and the thickness.", "The cut breaks 22.0 Pr–Si (3.19 to 3.26 Å), 11.0 Pr–Rh (3.25 Å) and 5.5 Rh–Si (2.44 Å) bonds per nm², for the two new faces together.", "The slab is bare and stoichiometric. A learned potential (PET-OMat) chose its cut and starting positions, from which r²SCAN relaxed it. A reconstruction may have been missed, and no other thickness was tried.", "The remaining notes are on the crystal's structure and ground state.", "Pr is calculated as trivalent, with its 4f electrons held in the core, so their moment and levels are left out. Its PAW file is pslibrary's, regenerated with an added f projector that was set by agreement with VASP."], "caution": "Some of these results are doubtful; see the notes after them.", "structure": {"cell": {"a": 4.293, "b": 16.811, "c": 4.184}, "sites": [["Pr", "4c", 0, 0.1056, 0.25], ["Rh", "4c", 0, 0.3194, 0.25], ["Si", "4c", 0, 0.4597, 0.25], ["Si", "4c", 0, 0.7507, 0.25]], "relaxed_in": "r²SCAN", "starting_structure": "a calculated one from the Materials Project", "slab": {"atoms": 24, "thickness_A": 12.5, "surface_cell": {"a": 4.18, "b": 8.68, "gamma": 90.0}}}, "values": {"surface_energy_J_per_m2": 1.47, "work_function_eV": 3.04, "tensile_surface_stress_averaged_over_directions_N_per_m": 1.7, "outer_atoms_move_out_from_slab_middle_A": {"Pr": -0.2}}, "ground_state": {"method": "r²SCAN", "program": "our DFT code", "energy_above_hull_meV_per_atom": 1, "magnetic_order_without_4f_moments": "none"}, "notes_on_the_results": {"notes": ["The final run, on a finer mesh than the relaxation's, leaves forces of up to 0.08 eV/Å, so the moves are rough."]}, "run_times": {"this_property": ["The learned potential PET-OMat, first guess at the structure, which DFT may not use (8 atoms): 9 s on 4 vCPUs (AMD EPYC).", "The learned potential PET-OMat, screening and relaxations of candidate slabs, 3 runs (at most 112 atoms): from 32 s (1 face) to 3.3 min (13 faces) on 16 vCPUs, summing to 4.7 min.", "Our DFT code, r²SCAN relaxation in a fixed cell, 3 runs (cell with vacuum): from 16 s (16 atoms, 81 k-points, 5 steps) to 34 s (24 atoms, 45 k-points, 6 steps) on 16 vCPUs (AMD EPYC), summing to 79 s.", "Our DFT code, r²SCAN single point, 6 runs: from 13 s (8 atoms, 1,456 k-points) to 34 s (24 atoms, 91 k-points, cell with vacuum) on 16 vCPUs, summing to 2.2 min.", "Together these used 2.2 vCPU-hours.", "These runs were for 3 cuts of its faces together."]}}